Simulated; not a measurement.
{"formula": "Ba2RhPd3As4", "space_group": "P-4m2", "property": "relaxed structure and formation energy", "method": {"name": "r²SCAN", "program": "dft", "known_error": "On compounds other than oxides and halides in our tests, it missed measured formation enthalpies by 0.06 eV per atom and volumes by 1.6% on average. Its competing phases and elements may have used any of our builds. Put on one zero, their energies agreed within 0.13 meV per atom in nine of ten, but about one magnetic run in fifty ended in another state."}, "notes": ["A learned potential took the relaxation's first steps, and DFT finished it. No distortion of lower symmetry was looked for, except any that an order of spins or orbitals brings, so the crystal may be unstable against one.", "The hull is built from a list of measured and predicted phases of these elements, in the same method. Most of those were relaxed by a learned potential and then loosely by DFT, which in a few left the potential's cell as it was.", "In our tests the cohesive energies of 22 transition metals missed by 0.4 eV per atom on average, and a compound carries its elements' errors in proportion.", "The states at the Fermi level are averaged over about 0.1 eV.", "A label such as Pd1 counts that element's sites, in the structure's order.", "Our list of phases has no other structure of this formula, so none was compared."], "structure": {"cell": {"a": 4.543, "c": 10.171}, "sites": [["Ba", "2g", 0, 0.5, 0.2552], ["Rh", "1a", 0, 0, 0], ["Pd", "1b", 0.5, 0.5, 0], ["Pd", "2g", 0, 0.5, 0.6144], ["As", "1c", 0.5, 0.5, 0.5], ["As", "1d", 0, 0, 0.5], ["As", "2g", 0, 0.5, 0.8836]], "relaxed_in": "r²SCAN", "before_relaxation": {"source": "a calculated one from the Alexandria database", "space_group": "P-4m2", "cell": {"a": 4.564, "c": 10.272}, "sites": [["Ba", "2g", 0, 0.5, 0.2546], ["Rh", "1a", 0, 0, 0], ["Pd", "1b", 0.5, 0.5, 0], ["Pd", "2g", 0, 0.5, 0.6178], ["As", "1c", 0.5, 0.5, 0.5], ["As", "1d", 0, 0, 0.5], ["As", "2g", 0, 0.5, 0.8818]]}}, "values": {"formation_energy_eV_per_atom": -0.815, "energy_above_hull_meV_per_atom": 58, "cohesive_energy_eV_per_atom": 4.14, "band_gap_eV": 0.0, "states_at_fermi_level_per_eV_per_atom": 0.57, "unenhanced_sommerfeld_coefficient_mJ_per_K2_per_mol_of_atoms": 1.34, "density_g_per_cm3": 7.88, "volume_Å3_per_atom": 21.0, "magnetic_order": "none", "dimensions_of_bonding": 3, "is_polar": false, "nearest_neighbours_Å": {"Pd–As": 2.55, "Rh–As": 2.56, "Ba–As": 3.37}, "neighbours": {"Ba": "8 As (4 at 3.37 and 4 at 3.51 Å), 2 Rh at 3.45 Å and 6 Pd (2 at 3.45 and 4 at 3.48 Å) [1 more As at 3.78 Å]", "Rh": "4 As at 2.56 Å [RhAs₄ tetrahedron, angles 102 to 125°]", "Pd1": "4 As at 2.56 Å [PdAs₄ tetrahedron, angles 102 to 125°]", "Pd2": "5 As (4 at 2.55 and 1 at 2.74 Å) [distorted PdAs₅ square pyramid]", "As1 and As2": "4 Pd at 2.55 Å and 4 Ba at 3.37 Å", "As3": "2 Rh at 2.56 Å, 3 Pd (2 at 2.56 and 1 at 2.74 Å) and 4 Ba at 3.51 Å"}, "shortest_distances_of_other_pairs_Å": {"Rh–Pd": 3.21, "Pd–Pd": 3.97}, "lowest_mixture_of_other_formulas": [{"formula": "BaPd2As2", "space_group": "I4/mmm", "share_of_atoms": 0.75, "formation_energy_eV_per_atom": -0.852, "structure_is_from": "the Materials Project"}, {"formula": "BaRh2As2", "space_group": "I4/mmm", "share_of_atoms": 0.25, "formation_energy_eV_per_atom": -0.937, "structure_is_from": "the Materials Project"}], "energy_above_that_mixture_meV_per_atom": 58}, "notes_on_the_results": {"notes": ["Through its 8 As, Ba shares faces with 4 Ba and 5 Pd, edges with 4 Ba, 2 Rh and 2 Pd, and corners with 4 Ba, 4 Rh and 8 Pd. Through its 4 As, Rh shares edges with 4 Ba and 4 Pd, and corners with 8 Ba, 4 Rh (Rh–As–Rh 125°) and 4 Pd. Through its 4 As, Pd1 shares edges with 4 Ba and 4 Rh, and corners with 8 Ba and 8 Pd (Pd–As–Pd 118 to 125°). Through its 5 As, Pd2 shares faces with 5 Ba, edges with 4 Pd, and corners with 4 Ba, 2 Rh and 6 Pd (Pd–As–Pd 118 to 126°).", "The formation energy is relative to bcc Ba, fcc Rh, fcc Pd (ferromagnetic in r²SCAN, unlike the real metal; the moments lower that metal by about 10 meV per Pd atom) and black As (not its usual form).", "No lower state came from starting with parallel or opposed spins."]}, "run_times": {"relaxation_and_ground_state": ["The learned potential PET-MAD, first guess at the structure, which DFT may not use (10 atoms): 15 s on 4 vCPUs (AMD EPYC).", "r²SCAN single point, 8 runs: from 12 s (10 atoms, 144 k-points, light settings) to 49 s (20 atoms, 72 k-points, spin-polarised, light settings) on 4 vCPUs (AMD EPYC), summing to 3.7 min.", "r²SCAN single point (20 atoms, 72 k-points, spin-polarised, light settings): 24 s on 16 vCPUs (AMD EPYC).", "r²SCAN relaxation, 2 runs (10 atoms): 17 s (192 k-points, 6 steps) and 27 s (432 k-points, 5 steps) on 16 vCPUs (AMD EPYC).", "r²SCAN single point with band energies (10 atoms, 216 k-points, bands at 121 k-points): 14 s on 16 vCPUs (AMD EPYC).", "Together these used 38 vCPU-minutes."]}}